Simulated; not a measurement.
{"formula": "Rb3NiO3", "space_group": "C2/m", "property": "band gap", "method": {"name": "HSE06, without phonons or spin–orbit coupling", "program": "dft", "known_error": "In our tests on 44 magnetic insulators of 3d metals, HSE06 missed the measured gap, mostly an edge of absorption, by 0.7 eV on average, and was usually too wide."}, "notes": ["Whether the gap is direct is judged in the zone of the magnetic cell, which is twice as large as the crystal's primitive cell and folds its bands.", "Excitations within a partly filled d shell can absorb light far below this gap.", "The remaining notes are on the crystal's structure and ground state.", "r²SCAN+U can choose the wrong magnetic order, or give one to a crystal that really has none."], "structure": {"cell": {"a": 7.482, "b": 11.328, "c": 6.682, "beta": 103.17}, "sites": [["Rb", "4g", 0, 0.1846, 0], ["Rb", "4h", 0, 0.2581, 0.5], ["Rb", "4i", 0.3742, 0, 0.1597], ["Ni", "4i", 0.1688, 0, 0.6455], ["O", "4i", 0.0905, 0, 0.3495], ["O", "8j", 0.2132, 0.3682, 0.2337]], "relaxed_in": "r²SCAN+U (U = 2.4 eV on Ni)", "starting_structure": "a guess, made by putting other elements into another crystal's structure, and relaxing or resizing it with learned potentials"}, "values": {"band_gap_eV": 2.84, "gap_type": "indirect", "least_direct_gap_eV": 2.93, "sizes_of_the_largest_moments_within_atomic_spheres_μB": {"Ni": 1.91, "O": 0.33}}, "ground_state": {"method": "r²SCAN+U", "program": "dft", "energy_above_hull_meV_per_atom": 0, "band_gap_eV": 1.64, "magnetic_order": "antiferromagnetic"}, "run_times": {"this_property": ["HSE06 single point with band energies (28 atoms, 12 k-points, bands at 4 k-points, spin-polarised): 58 s on 16 vCPUs (Intel Xeon)."]}}